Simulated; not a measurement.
{"formula": "ScCo3Ru3P4", "space_group": "P-6m2", "property": "altermagnetism and spin splitting", "method": {"name": "r²SCAN", "program": "dft", "known_error": "Its classing of a given order agreed with a second analysis for all 137 antiferromagnets in our tests, so it is as sure as the calculated order and structure."}, "notes": ["The remaining notes are on the crystal's structure and ground state.", "r²SCAN puts the magnetic metals Cr, Fe and Co too low in energy beside many of their compounds, so one that has been made can seem unstable, most of all where that element is among its competing phases.", "r²SCAN can give a metal moments that are too large, or that the real one lacks, and can choose the wrong order."], "caution": "The crystal's structure or ground state is in some doubt; see the notes after the results.", "values": {"is_altermagnet": false, "largest_spin_moment_within_a_sphere_μB": 0.76}, "structure": {"cell": {"a": 6.658, "c": 3.591}, "sites": [["Sc", "1a", 0, 0, 0], ["Co", "3k", 0.1984, 0.8016, 0.5], ["Ru", "3j", 0.5309, 0.4691, 0], ["P", "1c", "1/3", "2/3", 0], ["P", "3k", 0.817, 0.183, 0.5]], "relaxed_in": "r²SCAN", "starting_structure": "a calculated one, made by putting other elements into a structure from the Materials Project or the Crystallography Open Database and relaxing it with the learned potential PET-OMat"}, "ground_state": {"method": "r²SCAN", "program": "dft", "energy_above_hull_meV_per_atom": 18, "magnetic_order": "antiferromagnetic", "kind_of_order_is_decided_in_this_method": false}, "notes_on_the_results": {"notes": ["In the calculated order, spins are parallel out to 3.59 Å, and opposed in 2/3 of the Co–Co pairs at 3.96 Å and in none at 4.49 Å. The real crystal's pattern can be another.", "It isn't an altermagnet, since a translation takes one spin's atoms to the other's, which makes the two spins' bands the same at every k-point. None of the orders that were searched is one.", "The remaining notes are on the crystal's structure and ground state.", "The magnetic order is undecided, since the lowest states are too close to rank with confidence."]}}